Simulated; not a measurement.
{"formula": "SrAg", "space_group": "Pnma", "property": "plasma frequency and Fermi velocity", "method": {"name": "r²SCAN", "program": "The DFT code and BoltzTraP2 26.3.1", "known_error": "In our tests on 28 metals, its plasma frequencies missed the measured ones by 13% in the median and were mostly too high, most of all in the magnets Fe and FeSn, at 1.7 and 2.6 times the measured."}, "notes": ["BoltzTraP2 interpolated the bands from 536 irreducible k-points. The sums over the Fermi surface are at 300 K, without spin–orbit coupling. The plasma frequency is Drude's, unscreened. All electrons are taken to have one mean free path λ, which isn't calculated. Correlations that make electrons heavier are left out."], "values": {"plasma_frequency_eV": 3.46, "rms_fermi_velocity_1e5_m_per_s": 5.19, "resistivity_times_mean_free_path_1e-16_ohm_m2": 22.5, "lowest_plasma_frequency_eV": 2.9, "highest_plasma_frequency_eV": 3.85, "resistivity_times_mean_free_path_along_best_axis_1e-16_ohm_m2": 18.4, "resistivity_times_mean_free_path_along_worst_axis_1e-16_ohm_m2": 30.7}, "structure": {"cell": {"a": 16.676, "b": 4.767, "c": 6.362}, "sites": [["Sr", "4c", 0.0348, 0.25, 0.245], ["Sr", "4c", 0.285, 0.25, 0.0079], ["Ag", "4c", 0.1082, 0.25, 0.7569], ["Ag", "4c", 0.3577, 0.25, 0.4967]], "relaxed_in": "r²SCAN", "starting_structure": "a measured one from the Crystallography Open Database"}, "ground_state": {"method": "r²SCAN", "program": "dft", "energy_above_hull_meV_per_atom": 0, "magnetic_order": "none"}, "notes_on_the_results": {"notes": ["The plasma frequency is 3.85 eV along b, 3.54 along a and 2.90 along c, with a root mean square of 3.46. On their own k-mesh, these sums have 0.54 states per eV and atom at the Fermi level.", "The resistivity times λ is 18.4 × 10⁻¹⁶ Ω m² along b, 21.6 along a and 30.7 along c, with a harmonic mean of 22.5."]}, "run_times": {"this_property": ["r²SCAN single point with band energies, 7 runs (16 atoms, 84 k-points): from 16 s (bands at 36 k-points) to 60 s (bands at 536 k-points) on 16 vCPUs (AMD EPYC), summing to 4.7 min.", "BoltzTraP2, band interpolation and Boltzmann transport, 4 runs (16 atoms, 10 bands): from 3 s (36 irreducible k-points) to 5 s (536 irreducible k-points) on 4 vCPUs, summing to 16 s.", "Together these used 76 vCPU-minutes."]}}